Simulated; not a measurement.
{"formula": "LuNi2B2C", "space_group": "I4/mmm", "property": "the elastic constants, and the bulk, shear and Young's moduli, in a hybrid", "method": {"name": "small strains in a hybrid, starting from the crystal as relaxed in r²SCAN0", "program": "dft", "run_in": "r²SCAN0", "in_general": "The crystal is strained slightly along each independent direction, in the hybrid that relaxed it and its own magnetic order. Each cell's atoms are relaxed on a coarse k-mesh, and r²SCAN's change of stress on a fine one corrects for that, except in a magnetic or correlated insulator, or where a strain nearly closes r²SCAN's gap. The moduli are Hill's means at 0 K. The DFT code relaxes the crystal and each strained cell's atoms, and gives the stresses. Our own scripts combine them and fit the constants."}, "caution": "Some of these results are doubtful; see the notes after them.", "structure": {"cell": {"a": 3.452, "c": 10.338}, "sites": [["Lu", "2a", 0, 0, 0], ["Ni", "4d", 0, 0.5, 0.25], ["B", "4e", 0, 0, 0.3567], ["C", "2b", 0, 0, 0.5]], "relaxed_in": "r²SCAN0", "starting_structure": "a calculated one from the Materials Project"}, "values": {"bulk_modulus_in_GPa": null, "shear_modulus_in_GPa": null, "Young's_modulus_in_GPa": null}, "notes_on_the_results": {"notes": ["There are no reliable elastic constants in r²SCAN0. A strained cell lies 0.8 meV per atom lower than it would if its stress were linear in the strain, so the stresses give no reliable elastic constants. That can happen where a strain lets an open shell's orbitals or spins settle into another state, or where the crystal is near an instability.", "A linear fit to the stresses all the same gives, in GPa, C₁₁ = 284, C₁₂ = 169, C₁₃ = 176, C₃₃ = 240, C₄₄ = 65.9, C₆₆ = 162 (atoms relaxed under strains of about 2%, x along a and y in the plane of a and b). Hill's mean of those gives a bulk modulus of 205 GPa and a shear modulus of 70.0 GPa. These numbers may be far off, and don't count as results."]}, "run_times": {"this_calculation": ["r²SCAN relaxation in a fixed cell for the elastic constants, 10 runs (6 atoms, 20×20×20 k-mesh, spin-polarised): from 3.0 min (4 steps) to 13 min (5 steps) on 16 vCPUs, summing to 61 min.", "r²SCAN0 relaxation in a fixed cell for the elastic constants, 5 runs (6 atoms, 243 k-points, spin-polarised): from 3.8 min to 11 min (both of those: 5 steps) on 16 vCPUs (AMD EPYC), summing to 33 min.", "r²SCAN single point for the elastic constants, 18 runs (6 atoms, spin-polarised): from 8 s (243 k-points) to 84 s (486 k-points) on 4 vCPUs, summing to 13 min.", "r²SCAN single point for the elastic constants, 10 runs (6 atoms, 20×20×20 k-mesh, spin-polarised): 54 s to 3.5 min each on 16 vCPUs, summing to 24 min.", "r²SCAN0 single point for the elastic constants, 4 runs (6 atoms, 486 k-points, spin-polarised): 7.1 to 11 min each on 16 vCPUs (AMD EPYC), summing to 38 min.", "Together these used 43 vCPU-hours."]}}